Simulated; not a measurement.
{"formula": "NaInSnSe4", "space_group": "I-4", "property": "Mössbauer parameters", "of": {"nucleus": "119Sn"}, "method": {"name": "r²SCAN+rVV10", "program": "dft", "known_error": "In our tests its isomer shifts missed 27 measured ones by 0.12 mm/s on average, and its splittings were typically a quarter off, and too large for tin(II)."}, "notes": ["The parameters are for atoms at rest. Velocities are for the γ ray of 23.87 keV. The splitting has the sign of eQVzz, for the excited level's tabulated quadrupole moment Q of −132 mb (Stone, IAEA, INDC(NDS)-0833, 2021).", "The isomer shift is against CaSnO₃ or SnO₂, from the density at the nucleus by a straight line that is fitted to the measured shifts of 27 sites. How well it ranks similar crystals hasn't been tested.", "Spin–orbit coupling is left out, which can move the gradients at and beside In and Sn. In our tests it moved some heavy elements' by next to nothing, and Bi's in Bi₂Se₃ by over half.", "The remaining notes are on the crystal's structure and ground state.", "The gap in r²SCAN+rVV10 is typically 20 to 30% too narrow, by our tests."], "structure": {"cell": {"a": 6.668, "c": 9.655}, "sites": [["Na", "2a", 0, 0, 0], ["In", "2b", 0, 0, 0.5], ["Sn", "2c", 0, 0.5, 0.25], ["Se", "8g", 0.2277, 0.2366, 0.3571]], "relaxed_in": "r²SCAN+rVV10", "starting_structure": "a calculated one, made by putting other elements into a structure from the Materials Project or the Crystallography Open Database and relaxing it with the learned potential PET-OMat"}, "values": {"sites": {"Sn": {"isomer_shift_mm_per_s": 1.54, "quadrupole_splitting_mm_per_s": -0.75, "Vzz_1e21_V_per_m2": 9.04, "asymmetry": 0, "Vzz_axis": "along c"}}}, "ground_state": {"method": "r²SCAN+rVV10", "program": "dft", "energy_above_hull_meV_per_atom": 51, "magnetic_order": "none"}, "notes_on_the_results": {"notes": ["By Löwdin's projections, Sn's valence shell holds 1.24 s and 2.06 p electrons, of which the p orbital along the axis of Vzz holds 0.68 electrons, and the two across it 0.69 each on average. These counts move charge from anions to cations, so they compare only between sites with like neighbours, and to about 0.03 electron. In our tests an imbalance of under 0.2 electron followed the gradient poorly. In a few test crystals an s electron was worth about +3.6 mm/s of shift, and a p electron −0.4."]}, "run_times": {"this_property": ["r²SCAN+rVV10 single point with electric field gradients (7 atoms, 200 k-points): 24 s on 4 vCPUs (Intel Xeon).", "r²SCAN+rVV10 single point (7 atoms, 200 k-points): 28 s on 4 vCPUs (Intel Xeon).", "Together these used 3.5 vCPU-minutes."]}}